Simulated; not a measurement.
{"formula": "YCoGa3Ge", "space_group": "I4mm", "property": "orbital make-up of the electronic states", "method": {"name": "r²SCAN, with Löwdin's projections of the states", "program": "our DFT code", "known_error": "In our tests on 61 crystals, our DFT code and VASP agreed within 0.05 eV on a centre and 1 point on a share nine times in ten, but another choice of orbitals often changes a share by 10 to 60% of itself, and typically moves a centre by 0.1 eV, or by 0.3 for an early metal's d and 0.7 for a metal's p."}, "notes": ["Our DFT code projects the states on free atoms' orbitals, made orthogonal by Löwdin's method, and our own script averages over energy, so counts and shares are approximate.", "A shell's centre is the mean energy of the middle 80% of its filled states, over all its element's atoms, and its marks are the means around their 10% and 90% points. Its count includes its share of the bonds, so a formally empty shell has one too.", "Energies are from the Fermi level, and states are counted down to −12 eV, or −17 for Y 4d, Ga 4s, Ga 4p, Ge 4s and Ge 4p. A shell may have gaps between its marks, so its centre is a mean and needn't be a level. Weight in a distant band can pull a mark far out, and the centre too.", "Densities of states are of both spins, and are converged to about 5%, except beside narrow peaks and in dips. Those at the Fermi level are averaged over about 0.1 eV, so beside a steep edge they take in its tail.", "The rest of the states lies in shells that aren't named, such as most elements' outer s, or in no orbital, as between the atoms. Most metals' empty p shells aren't projected on, so their neighbours' counts and shares take in part of that weight.", "The d shell of Y is wide enough to take in part of the neighbours' states, so its weight in the filled states and at the Fermi level can be too high.", "The remaining notes are on the crystal's structure and ground state.", "r²SCAN puts the magnetic metals Cr, Fe and Co too low in energy beside many of their compounds, so one that has been made can seem unstable, most of all where that element is among its competing phases."], "structure": {"cell": {"a": 4.157, "c": 23.927}, "sites": [["Y", "2a", 0, 0, 0], ["Y", "2a", 0, 0, 0.2946], ["Co", "2a", 0, 0, 0.1424], ["Co", "2a", 0, 0, 0.8631], ["Ga", "4b", 0, 0.5, 0.0903], ["Ga", "4b", 0, 0.5, 0.1964], ["Ga", "4b", 0, 0.5, 0.4026], ["Ge", "2a", 0, 0, 0.4999], ["Ge", "2a", 0, 0, 0.7701]], "relaxed_in": "r²SCAN", "starting_structure": "a calculated one, made by putting other elements into a structure from the Materials Project or the Crystallography Open Database and relaxing it with the learned potential PET-OMat"}, "values": {"filled_shells": {"Y 4d": {"electrons_per_atom": 2.3, "centre_eV": -3.05, "lower_mark_eV": -7.9, "upper_mark_eV": -0.7}, "Co 3d": {"electrons_per_atom": 8.0, "centre_eV": -1.85, "lower_mark_eV": -3.4, "upper_mark_eV": -0.8}, "Ga 4s": {"electrons_per_atom": 1.1, "centre_eV": -6.71, "lower_mark_eV": -10.1, "upper_mark_eV": -2.9}, "Ga 4p": {"electrons_per_atom": 2.0, "centre_eV": -3.85, "lower_mark_eV": -9.0, "upper_mark_eV": -1.0}, "Ge 4s": {"electrons_per_atom": 1.3, "centre_eV": -8.7, "lower_mark_eV": -10.9, "upper_mark_eV": -4.4}, "Ge 4p": {"electrons_per_atom": 2.8, "centre_eV": -3.23, "lower_mark_eV": -7.0, "upper_mark_eV": -1.1}}, "states_at_the_fermi_level_per_eV_per_atom": 0.25, "mean_states_per_eV_per_atom_in_ranges_from_the_fermi_level": {"−1.5 to 0 eV": 0.58, "−0.3 to 0 eV": 0.24, "0 to 0.3 eV": 0.32, "0 to 1.5 eV": 0.35}, "shares_at_the_fermi_level_percent": {"Co 3d": 33, "Ga 4p": 27, "Y 4d": 19, "Ge 4p": 10, "Ga 4s": 6, "Ge 4s": 1, "the rest": 3}, "states_at_the_fermi_level_per_eV_per_atom_of_its_element": {"Y 4d": 0.29, "Co 3d": 0.5, "Ga 4s": 0.031, "Ga 4p": 0.13, "Ge 4s": 0.019, "Ge 4p": 0.15}}, "ground_state": {"method": "r²SCAN", "program": "our DFT code", "energy_above_hull_meV_per_atom": 15, "magnetic_order": "none"}, "notes_on_the_results": {"notes": ["Within 1.5 eV of the Fermi level the density of states, per eV and atom and averaged over about 0.1 eV, is highest (1.41) at the lower end of that range. Within 1.5 eV of the Fermi level it is lowest (0.16) at +1.35 eV."]}, "run_times": {"this_property": ["Our DFT code, r²SCAN single point with density of states (12 atoms, 9×9×9 k-mesh, 16×16×16 k-mesh for the density of states): 1.7 min on 16 vCPUs (AMD EPYC)."]}}